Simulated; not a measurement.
{"formula": "Rb3PbMg2Cl9", "space_group": "P-3m1", "property": "effective masses", "method": {"name": "r²SCAN+rVV10 without spin–orbit coupling or phonons, as the bare bands' conductivity masses, averaged over each edge's carriers at 300 K", "program": "The DFT code and BoltzTraP2 26.3.1", "known_error": "Without spin–orbit coupling, masses in compounds of Tl, Pb, Bi, Po or At can be far off, and in our tests on two lead chalcogenides were about four times the measured ones or more."}, "notes": ["A carrier's mass is the harmonic mean over directions.", "The distance to the next band is the least at one k-point, among the states within 0.1 eV of the edge.", "Spin–orbit coupling on its heavy atoms can change the masses markedly.", "Values are capped at 50 mₑ. A heavier mass is only rough, and the interpolation's noise can make it far too light.", "The remaining notes are on the crystal's structure and ground state.", "Without spin–orbit coupling, the gap in r²SCAN+rVV10 of a halide of Tl or Pb is typically about 10% too narrow.", "With spin–orbit coupling a gap in r²SCAN+rVV10 is usually too narrow, so it needn't be nearer the real one than the gap without."], "values": {"electron_mass_mₑ": 0.47, "electron_masses_by_direction_mₑ": {"in the ab plane": 0.4, "along c": 0.67}, "electron_density_of_states_mass_mₑ": 0.46, "effective_density_of_conduction_states_at_300_K_per_cm3": 7.9e+18, "conduction_bottom_at": "A", "distance_to_the_next_conduction_band_eV": 0.31, "hole_mass_mₑ": 2.6, "hole_masses_by_direction_mₑ": {"in the ab plane": 1.8, "along c": "over 50"}, "hole_density_of_states_mass_mₑ": 5.8, "effective_density_of_valence_states_at_300_K_per_cm3": 3.5e+20, "valence_top_at": "K", "distance_to_the_next_valence_band_eV": 0.45}, "structure": {"cell": {"a": 7.27, "c": 9.103}, "sites": [["Rb", "1a", 0, 0, 0], ["Rb", "2d", "1/3", "2/3", 0.3195], ["Pb", "1b", 0, 0, 0.5], ["Mg", "2d", "1/3", "2/3", 0.8487], ["Cl", "3e", 0.5, 0, 0], ["Cl", "6i", 0.1755, 0.8245, 0.6882]], "relaxed_in": "r²SCAN+rVV10", "starting_structure": "a calculated one from the Alexandria database"}, "ground_state": {"method": "r²SCAN+rVV10", "program": "dft", "energy_above_hull_meV_per_atom": 37, "magnetic_order": "none"}, "notes_on_the_results": {"notes": ["Holes, whose edge lies at K: 1.78 mₑ in the ab plane and 52 along c, with a harmonic mean of 2.63. Their density-of-states mass, with all bands and valleys, is 5.82 mₑ. At the edge's own wavevector, the next band lies 0.75 eV lower. Among the states within 0.1 eV of the edge, that vertical distance falls to about 0.45 eV."]}, "run_times": {"this_property": ["r²SCAN+rVV10 single point with band energies, 5 runs (15 atoms, 36 k-points): from 10 s (bands at 24 k-points) to 29 s (bands at 320 k-points) on 16 vCPUs (Intel Xeon), summing to 1.9 min.", "r²SCAN+rVV10 single point with band energies (15 atoms, 36 k-points, bands at 8 k-points): 15 s on 4 vCPUs (Intel Xeon).", "BoltzTraP2, band interpolation and Boltzmann transport (15 atoms, 4 bands, 399 irreducible k-points): 10 s on 4 vCPUs (AMD EPYC).", "Together these used 32 vCPU-minutes."]}}